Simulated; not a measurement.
{"formula": "RbSiS3", "space_group": "P-1", "property": "effective masses", "method": {"name": "r²SCAN+rVV10 without spin–orbit coupling or phonons, as the bare bands' conductivity masses, averaged over each edge's carriers at 300 K", "program": "The DFT code and BoltzTraP2 26.3.1", "known_error": "In our tests against HSE06 with spin–orbit coupling, r²SCAN's mean masses were 8% off for the electrons of 12 semiconductors and 13% off for the holes of nine, which were mostly too light."}, "notes": ["A carrier's mass is the harmonic mean over directions.", "The distance to the next band is the least at one k-point, among the states within 0.1 eV of the edge.", "Coordinates of k are in the reciprocal axes of the conventional cell.", "The remaining notes are on the crystal's structure and ground state.", "The gap in r²SCAN+rVV10 is typically 20 to 30% too narrow, by our tests."], "values": {"electron_mass_mₑ": 0.88, "electron_masses_by_direction_mₑ": {"at 8° from [110]": 0.55, "at 8° from [1−10]": 0.69, "at 10° from the normal to the ab plane": 8.7}, "electron_density_of_states_mass_mₑ": 1.5, "effective_density_of_conduction_states_at_300_K_per_cm3": 4.6e+19, "conduction_bottom_at": "zone-boundary point k = (0, 0, 0.5)", "distance_to_the_next_conduction_band_eV": 0.48, "hole_mass_mₑ": 1.4, "hole_masses_by_direction_mₑ": {"at 9° from [110]": 0.71, "at 9° from the normal to the ab plane": 2.5, "at 7° from [1−10]": 3.9}, "hole_density_of_states_mass_mₑ": 2.2, "effective_density_of_valence_states_at_300_K_per_cm3": 8.4e+19, "valence_top_at": "near k = (0.44, 0.07, −0.5)", "distance_to_the_next_valence_band_eV": 0.43}, "structure": {"cell": {"a": 6.181, "b": 6.968, "c": 7.108, "alpha": 101.28, "beta": 107.04, "gamma": 113.15}, "sites": [["Rb", "2i", 0.2263, 0.3525, 0.1829], ["Si", "2i", 0.2184, 0.9264, 0.5073], ["S", "2i", 0.1881, 0.637, 0.6001], ["S", "2i", 0.2099, 0.2028, 0.6959], ["S", "2i", 0.3388, 0.928, 0.2544]], "relaxed_in": "r²SCAN+rVV10", "starting_structure": "a calculated one from the Alexandria database"}, "ground_state": {"method": "r²SCAN+rVV10", "program": "dft", "energy_above_hull_meV_per_atom": 66, "magnetic_order": "none"}, "run_times": {"this_property": ["r²SCAN+rVV10 single point with band energies, 5 runs (10 atoms, 48 k-points): from 6 s (bands at 122 k-points) to 12 s (bands at 320 k-points) on 16 vCPUs, summing to 49 s.", "r²SCAN+rVV10 single point with band energies (10 atoms, 48 k-points, bands at 1 k-point): 10 s on 4 vCPUs (Intel Xeon).", "BoltzTraP2, band interpolation and Boltzmann transport (10 atoms, 3 bands, 649 irreducible k-points): 8 s on 4 vCPUs (Intel Xeon).", "Together these used 14 vCPU-minutes."]}}